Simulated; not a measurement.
{"formula": "Li2SrCaCl6", "space_group": "R3", "property": "band gap", "method": {"name": "HSE06, without phonons or spin–orbit coupling, but for the values that name the coupling", "program": "dft"}, "values": {"band_gap_eV": 6.99, "gap_type": "direct", "valence_top_at": "Γ", "conduction_bottom_at": "Γ", "least_direct_gap_eV": 6.99, "band_gap_with_spin_orbit_eV": 6.97}, "structure": {"cell": {"a": 6.752, "c": 17.897}, "sites": [["Li", "3a", 0, 0, 0], ["Li", "3a", 0, 0, 0.4964], ["Sr", "3a", 0, 0, 0.2078], ["Ca", "3a", 0, 0, 0.7002], ["Cl", "9b", 0.0051, 0.3733, 0.7605], ["Cl", "9b", 0.0085, 0.6084, 0.2624]], "relaxed_in": "r²SCAN+rVV10", "starting_structure": "a calculated one from the Alexandria database"}, "ground_state": {"method": "r²SCAN+rVV10", "program": "dft", "energy_above_hull_meV_per_atom": 42, "band_gap_eV": 6.24, "magnetic_order": "none"}, "notes_on_the_results": {"notes": ["The gap with spin–orbit coupling is HSE06's, less the 0.02 eV that the coupling takes from the gap in r²SCAN on this structure."], "on_the_method": {"known_error": "In our tests on 19 halides to which it gave over 6 eV, HSE06 was 2 eV narrower than the measured gap on average."}}, "run_times": {"this_property": ["HSE06 single point with band energies (10 atoms, 3×3×3 k-mesh, bands at 4 k-points): 21 s on 16 vCPUs (Intel Xeon).", "r²SCAN single point, 2 runs (10 atoms): 5 s (50 k-points) and 9 s (196 k-points) on 4 vCPUs (Intel Xeon).", "r²SCAN single point with band energies, 2 runs (10 atoms, 50 k-points): 5 s (bands at 3 k-points) and 10 s (bands at 40 k-points) on 4 vCPUs (Intel Xeon).", "r²SCAN+SOC single point with band energies (10 atoms, 50 k-points, with a search for the band edges over many further k-points): 11 s on 16 vCPUs (AMD EPYC).", "Together these used 10 vCPU-minutes.", "Of these, the runs added for a study of the band edges with spin–orbit coupling (methods run: r²SCAN, r²SCAN+SOC) used 4.9 vCPU-minutes.", "A calculation may also rest on runs that weren't added for it."]}}